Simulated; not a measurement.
{"formula": "La2ZnRuO6", "space_group": "P2_1/m", "property": "orbital make-up of the electronic states", "method": {"name": "r²SCAN, with Löwdin's projections of the states", "program": "our DFT code", "known_error": "In our tests on 61 crystals, our DFT code and VASP agreed within 0.05 eV on a centre and 1 point on a share nine times in ten, but another choice of orbitals often changes a share by 10 to 60% of itself, and typically moves a centre by 0.1 eV, or by 0.3 for an early metal's d and 0.7 for a metal's p."}, "notes": ["Our DFT code projects the states on free atoms' orbitals, made orthogonal by Löwdin's method, and our own script averages over energy, so counts and shares are approximate.", "A shell's centre is the mean energy of the middle 80% of its filled states, over all its element's atoms, and its marks are the means around their 10% and 90% points. Its count includes its share of the bonds, so a formally empty shell has one too.", "What a shell has below the lowest energy that is counted, as in the 2s bands of N, O and F, is left out, so its count can be short.", "In our tests against measurement (in arXiv:1505.05245 and arXiv:2007.11150), r²SCAN put the d states of Zn and Cd 1.6 to 3.2 eV too high.", "Energies are from the valence-band top, and states are counted down to −12 eV, or −17 for Zn 3d. A shell may have gaps between its marks, so its centre is a mean and needn't be a level. Weight in a distant band can pull a mark far out, and the centre too.", "The shares of the highest filled and the lowest empty state are means over any states that are degenerate with them. Those within 0.3 eV can differ, since a flatter band nearby can outweigh that state.", "The rest of the states lies in shells that aren't named, such as most elements' outer s, or in no orbital, as between the atoms. Most metals' empty p shells aren't projected on, so their neighbours' counts and shares take in part of that weight.", "The d shell of La is wide enough to take in part of the neighbours' states, so its weight in the filled states can be too high.", "The f shell of La is empty in the free atom, so its count is mixed in from other states, and its weight in the filled states depends much on the projection.", "The remaining notes are on the crystal's structure and ground state.", "r²SCAN can choose the wrong magnetic order, or give one to a crystal that really has none."], "caution": "The crystal's structure or ground state is in some doubt; see the notes after the results.", "structure": {"cell": {"a": 7.936, "b": 7.888, "c": 8.049, "beta": 91.41}, "sites": [["La", "2e", 0.2229, 0.25, 0.2525], ["La", "2e", 0.2294, 0.25, 0.7973], ["La", "2e", 0.7253, 0.25, 0.7843], ["La", "2e", 0.7286, 0.25, 0.264], ["Zn", "2a", 0, 0, 0], ["Zn", "2b", 0.5, 0, 0], ["Ru", "2c", 0, 0, 0.5], ["Ru", "2d", 0.5, 0, 0.5], ["O", "2e", 0.0705, 0.25, 0.5291], ["O", "2e", 0.4674, 0.25, 0.4335], ["O", "2e", 0.5509, 0.25, 0.0276], ["O", "2e", 0.9667, 0.25, 0.9559], ["O", "4f", 0.0416, 0.542, 0.7345], ["O", "4f", 0.2484, 0.5568, 0.456], ["O", "4f", 0.2513, 0.0455, 0.0412], ["O", "4f", 0.452, 0.0448, 0.7306]], "relaxed_in": "r²SCAN", "starting_structure": "a calculated one from the Open Quantum Materials Database"}, "values": {"filled_shells": {"La 5d": {"electrons_per_atom": 1.2, "centre_eV": -4.03, "lower_mark_eV": -6.2, "upper_mark_eV": -2.0}, "La 4f": {"electrons_per_atom": 0.2, "centre_eV": -2.99, "lower_mark_eV": -5.4, "upper_mark_eV": -1.3}, "Zn 3d": {"electrons_per_atom": 9.9, "centre_eV": -5.4, "lower_mark_eV": -6.4, "upper_mark_eV": -3.0}, "Ru 4d": {"electrons_per_atom": 5.9, "centre_eV": -3.65, "lower_mark_eV": -6.6, "upper_mark_eV": -0.4}, "O 2p": {"electrons_per_atom": 4.9, "centre_eV": -3.62, "lower_mark_eV": -6.2, "upper_mark_eV": -1.6}}, "shares_within_0.3_eV_of_the_valence_band_top_percent": {"Ru 4d": 60, "O 2p": 32, "Zn 3d": 2, "La 5d": 2, "La 4f": 1, "the rest": 3}, "shares_within_0.3_eV_of_the_conduction_band_bottom_percent": {"Ru 4d": 66, "O 2p": 26, "La 5d": 3, "La 4f": 2, "the rest": 3}, "shares_of_the_highest_filled_state_percent": {"Ru 4d": 64, "O 2p": 31, "La 5d": 2, "La 4f": 1, "the rest": 2}, "shares_of_the_lowest_empty_state_percent": {"Ru 4d": 69, "O 2p": 23, "La 5d": 4, "La 4f": 1, "the rest": 3}}, "ground_state": {"method": "r²SCAN", "program": "our DFT code", "energy_above_hull_meV_per_atom": 28, "magnetic_order": "antiferromagnetic"}, "notes_on_the_results": {"notes": ["The remaining notes are on the crystal's structure and ground state.", "Without a U, the gap in r²SCAN of a compound with moments on an open d shell can be several times too narrow.", "The ground state leaves out spin–orbit coupling, which is strong on Ru, and can change or remove the moments, and with them the order and any gap."]}, "run_times": {"this_property": ["Our DFT code, r²SCAN single point with density of states (40 atoms, 4×4×4 k-mesh, 7×7×7 k-mesh for the density of states, spin-polarised): 7.3 min on 16 vCPUs (Intel Xeon)."]}}